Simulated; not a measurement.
{"formula": "SrNiTeO6", "space_group": "P312", "property": "spin–orbit splittings at the band edges", "method": {"name": "r²SCAN with spin–orbit coupling", "program": "dft", "known_error": "In our tests on 11 semiconductors with no atom heavier than tellurium, r²SCAN's split-off energies were typically 5% under the measured ones (in Carrier and Wei, arXiv:cond-mat/0403409), while its gaps are usually too narrow, and its spin splittings have had only one test against measurement (Sakano et al., arXiv:1205.3005)."}, "notes": ["The bands, and so the gap, were made self-consistent with spin–orbit coupling, with no atom moved.", "Coordinates of k are in the reciprocal axes of the conventional cell.", "The remaining notes are on the crystal's structure and ground state.", "In a compound of low-spin Fe, Co or Ni without moments, the gap in r²SCAN+U can be too wide as well as too narrow."], "structure": {"cell": {"a": 5.012, "c": 5.459}, "sites": [["Sr", "1a", 0, 0, 0], ["Ni", "1d", "1/3", "2/3", 0.5], ["Te", "1f", "2/3", "1/3", 0.5], ["O", "6l", 0.0079, 0.3811, 0.6956]], "relaxed_in": "r²SCAN+U (U = 2.4 eV on Ni)", "starting_structure": "a calculated one from the Alexandria database"}, "values": {"r²SCAN_gap_without_the_coupling_eV": 1.69, "r²SCAN_gap_with_the_coupling_eV": 1.66, "valence_top_at": "K", "conduction_bottom_at": "near k = (0.67, −0.33, 0.17)", "valence_spin_splitting_meV": 56, "conduction_spin_splitting_meV": 5}, "ground_state": {"method": "r²SCAN+U", "program": "dft", "energy_above_hull_meV_per_atom": 5, "magnetic_order": "none"}, "notes_on_the_results": {"notes": ["Without the coupling, neither edge is a threefold level that lies clear of the other bands, so no split-off energy is given.", "Spins at the valence edge: the band's two branches lie 56 meV apart, with their spins along [0 0 1]. The edge is a valley away from the k-points at which time reversal makes them meet, so it has no linear coefficient. Of such points the band comes nearest to the edge at M, 113 meV lower, near which its branches part by 2αk, with α of 0.12 eV Å roughly along [0 1 0] and next to nothing across it.", "Spins at the conduction edge: the band's two branches lie 5.1 meV apart. The edge is a valley away from the k-points at which time reversal makes them meet, so it has no linear coefficient."]}, "run_times": {"this_property": ["r²SCAN single point, 2 runs (9 atoms): 5 s (81 k-points) and 11 s (448 k-points) on 4 vCPUs (AMD EPYC).", "r²SCAN single point with band energies, 3 runs (9 atoms, 81 k-points): from 7 s (bands at 25 k-points) to 13 s (bands at 63 k-points) on 4 vCPUs (AMD EPYC), summing to 31 s.", "r²SCAN+SOC single point with band energies (9 atoms, 81 k-points, with a search for the band edges over many further k-points): 14 s on 16 vCPUs (AMD EPYC).", "Together these used 6.9 vCPU-minutes."]}}